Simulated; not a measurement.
{"formula": "Hf6Fe5Ga", "space_group": "Immm", "property": "electric field gradients and quadrupole couplings", "method": {"name": "r²SCAN", "program": "dft", "known_error": "In our tests on 74 crystals, none a known magnet or with a U, 83 quadrupole couplings lay typically 10% from the measured ones, but small ones can be far off, and in four salts with nearly degenerate d orbitals Fe's Mössbauer splittings were mostly 1.6 to 3 times too large."}, "notes": ["The gradients are for atoms at rest. Vzz is the tensor's principal value of largest size. A coupling is the size of eQVzz/h, for the isotope's tabulated quadrupole moment Q (Stone, IAEA, INDC(NDS)-0833, 2021). A site's number counts its element's sites in the structure's order.", "Spin–orbit coupling is left out, which can move the gradients at and beside Hf. In our tests it moved some heavy elements' by next to nothing, and Bi's in Bi₂Se₃ by over half.", "The gradients are those of the magnetic state, whose order, uneven filling of the orbitals or slight distortion can give a site a gradient or an asymmetry that the structure's symmetry forbids. Where it makes a site's atoms differ, the largest is given. An NQR line leaves out the hyperfine field of that order, which would split it.", "The remaining notes are on the crystal's structure and ground state.", "r²SCAN puts the magnetic metals Cr, Fe and Co too low in energy beside many of their compounds, so one that has been made can seem unstable, most of all where that element is among its competing phases.", "r²SCAN can give a metal moments that are too large, or that the real one lacks, and can choose the wrong order."], "caution": "Some of these results are doubtful; see the notes after them.", "structure": {"cell": {"a": 4.516, "b": 6.319, "c": 13.524}, "sites": [["Hf", "4g", 0, 0.2395, 0], ["Hf", "8l", 0, 0.2548, 0.3296], ["Fe", "2b", 0, 0.5, 0.5], ["Fe", "4i", 0, 0, 0.168], ["Fe", "4j", 0.5, 0, 0.3387], ["Ga", "2c", 0.5, 0.5, 0]], "relaxed_in": "r²SCAN", "starting_structure": "a calculated one from the Alexandria database"}, "values": {"sites": {"Hf1": {"Vzz_1e21_V_per_m2": -6.55, "asymmetry": 0.74, "isotope": "177Hf", "quadrupole_coupling_size_MHz": 534, "highest_NQR_line_MHz": 108}, "Hf2": {"Vzz_1e21_V_per_m2": -4.96, "asymmetry": 0.97, "isotope": "177Hf", "quadrupole_coupling_size_MHz": 404, "highest_NQR_line_MHz": 77.9}, "Fe1": {"Vzz_1e21_V_per_m2": 0.99, "asymmetry": 0.59}, "Fe2": {"Vzz_1e21_V_per_m2": 0.46, "asymmetry": 0.72}, "Fe3": {"Vzz_1e21_V_per_m2": -0.11, "asymmetry": 0.58}, "Ga": {"Vzz_1e21_V_per_m2": -0.76, "asymmetry": 0.25, "Vzz_axis": "along c", "isotope": "69Ga", "quadrupole_coupling_size_MHz": 3.16, "highest_NQR_line_MHz": 1.6}}}, "ground_state": {"method": "r²SCAN", "program": "dft", "energy_above_hull_meV_per_atom": 104, "magnetic_order": "antiferromagnetic", "kind_of_order_is_decided_in_this_method": false}, "notes_on_the_results": {"notes": ["By Löwdin's projections, Ga's p orbital along the axis of Vzz holds 0.94 electrons, and the two across it 0.92 each on average. These counts move charge from anions to cations, so they compare only between sites with like neighbours, and to about 0.03 electron. In our tests an imbalance of under 0.2 electron followed the gradient poorly.", "At Hf1, Hf2, Fe1, Fe2 and Fe3, a coarser mesh of k-points may change the gradient by up to a quarter, or by 0.04 × 10²¹ V/m² where it is small.", "Where the asymmetry is near 1, Vzz's sign and axis say little.", "The remaining notes are on the crystal's structure and ground state.", "The magnetic order is undecided, since the lowest states are too close to rank with confidence."]}, "run_times": {"this_property": ["r²SCAN single point with electric field gradients, 2 runs (24 atoms, spin-polarised): 3.4 min (252 k-points) and 7.0 min (480 k-points) on 16 vCPUs (Intel Xeon).", "r²SCAN single point (24 atoms, 240 k-points, spin-polarised): 6.0 min on 16 vCPUs (Intel Xeon).", "Together these used 4.4 vCPU-hours."]}}